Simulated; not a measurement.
{"formula": "La2RhZn6", "space_group": "P-3m1", "property": "Bader charges", "method": {"name": "r²SCAN, with Bader's analysis of the density", "program": "our DFT code", "known_error": "In our tests on over 100 crystals, our DFT code's and VASP's mean charges of an element differed by 0.01 e in the median, and by about 0.3 e at most, in perchlorates, where our DFT code's match a calculation with all the electrons."}, "notes": ["A Bader charge is not an oxidation state: in a salt it's usually smaller, and in an alloy it also counts how the atoms share the space.", "Our own script averages the atoms' charges, and gives any maximum of the density on a bond between two like atoms of a non-metal or metalloid to those atoms.", "Electrons between the atoms, as in an electride, count as an atom's unless the density has a maximum there."], "structure": {"cell": {"a": 5.833, "c": 5.853}, "sites": [["La", "2d", "1/3", "2/3", 0.1595], ["Rh", "1a", 0, 0, 0], ["Zn", "6i", 0.1709, 0.8291, 0.666]], "relaxed_in": "r²SCAN", "starting_structure": "a calculated one from the Alexandria database"}, "values": {"mean_charges_e": {"La": 1.38, "Rh": -1.07, "Zn": -0.28}, "mean_basin_volumes_Å3": {"La": 22.4, "Rh": 22.9, "Zn": 17.5}}, "ground_state": {"method": "r²SCAN", "program": "our DFT code", "energy_above_hull_meV_per_atom": 98, "magnetic_order": "none"}, "run_times": {"this_property": ["Our DFT code, r²SCAN single point with Bader charges (9 atoms, 675 k-points): 23 s on 4 vCPUs (AMD EPYC)."]}}